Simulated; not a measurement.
{"formula": "Sr8Rh3Ag2", "space_group": "Cmmm", "property": "plasma frequency and Fermi velocity", "method": {"name": "r²SCAN", "program": "The DFT code and BoltzTraP2 26.3.1", "known_error": "In our tests on 28 metals, its plasma frequencies missed the measured ones by 13% in the median and were mostly too high, most of all in the magnets Fe and FeSn, at 1.7 and 2.6 times the measured."}, "notes": ["BoltzTraP2 interpolated the bands from 1549 irreducible k-points. The sums over the Fermi surface are at 300 K, without spin–orbit coupling. The plasma frequency is Drude's, unscreened. All electrons are taken to have one mean free path λ, which isn't calculated. Correlations that make electrons heavier are left out."], "structure": {"cell": {"a": 10.543, "b": 15.223, "c": 5.261}, "sites": [["Sr", "4i", 0, 0.1165, 0], ["Sr", "4i", 0, 0.3867, 0], ["Sr", "8q", 0.2437, 0.3854, 0.5], ["Rh", "2c", 0.5, 0, 0.5], ["Rh", "4g", 0.249, 0, 0], ["Ag", "4j", 0, 0.2505, 0.5]], "relaxed_in": "r²SCAN", "starting_structure": "a calculated one from the Alexandria database"}, "values": {"plasma_frequency_eV": 1.86, "rms_fermi_velocity_1e5_m_per_s": 3.3, "resistivity_times_mean_free_path_1e-16_ohm_m2": 50.2, "lowest_plasma_frequency_eV": 1.64, "highest_plasma_frequency_eV": 2.03, "resistivity_times_mean_free_path_along_best_axis_1e-16_ohm_m2": 43.0, "resistivity_times_mean_free_path_along_worst_axis_1e-16_ohm_m2": 64.7}, "ground_state": {"method": "r²SCAN", "program": "dft", "energy_above_hull_meV_per_atom": 82, "magnetic_order": "none"}, "notes_on_the_results": {"notes": ["The plasma frequency is 2.03 eV along c, 1.89 along a and 1.64 along b, with a root mean square of 1.86. On their own k-mesh, these sums have 0.39 states per eV and atom at the Fermi level.", "The resistivity times λ is 43.0 × 10⁻¹⁶ Ω m² along c, 47.6 along a and 64.7 along b, with a harmonic mean of 50.2."]}, "run_times": {"this_property": ["r²SCAN single point with band energies, 10 runs (13 atoms, 120 k-points): from 19 s (bands at 100 k-points) to 2.1 min (bands at 320 k-points) on 16 vCPUs, summing to 9.2 min.", "BoltzTraP2, band interpolation and Boltzmann transport, 5 runs (13 atoms): from 3 s (7 bands, 42 irreducible k-points) to 11 s (7 bands, 1,549 irreducible k-points) on 4 vCPUs (AMD EPYC), summing to 24 s.", "Together these used 2.5 vCPU-hours."]}}